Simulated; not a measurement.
{"formula": "Co2MnGe", "space_group": "Fm-3m", "property": "relaxed structure and ground state", "method": {"name": "r²SCANh", "program": "dft", "in_general": "The crystal is relaxed with density functional theory in a plane-wave PAW code, using r²SCANh, a hybrid of r²SCAN with a tenth of exact exchange, with spin. DFT starts from a learned potential's guess (PET-MAD or PET-OMat) where that lies near the starting structure, and from the starting structure too where the guess goes far. A few collinear magnetic orders are tried wherever a moment survives, and the relaxation keeps the starting symmetry unless such an order lowers it. All this is at 0 K, for perfectly ordered crystals, without zero-point energy, spin–orbit coupling, a Hubbard U or long-range dispersion forces. Here r²SCAN relaxes each crystal first and searches its magnetic orders. r²SCANh then relaxes it again on a coarser k-mesh, and its energy is corrected to the usual mesh by the change that r²SCAN shows between the two. That leaves an error of about 2 meV per atom in an insulator, and up to 20 in a metal. Where both functionals give a crystal no moments and a gap of over 0.15 eV, and r²SCAN shows that the coarser mesh displaces its structure, that is corrected in the same way.", "caveats": ["In a magnetic alloy or element, r²SCANh has several states of the d orbitals, and one of lower symmetry may lie below this one. In our tests in HSE06 one did in four of eight such metals, by 0.04 to 0.21 eV per atom. Opposed spins can themselves lower the symmetry and reach such a state, so the difference between the two orders may be off by as much.", "The hcp Co that was compared keeps the crystal's symmetry. In our tests in HSE06, a state of its d orbitals with lower symmetry lay up to 0.11 eV per atom below that, though still above fcc Co."]}, "notes": ["In a magnetic alloy or element, r²SCANh has several states of the d orbitals, and one of lower symmetry may lie below this one. In our tests in HSE06 one did in four of eight such metals, by 0.04 to 0.21 eV per atom. Opposed spins can themselves lower the symmetry and reach such a state, so the difference between the two orders may be off by as much.", "r²SCANh began from r²SCAN's result, and ran on a coarser k-mesh. Its energy is corrected to the usual mesh by the change that r²SCAN shows between the two, which in a metal leaves it uncertain by 5 to 20 meV per atom.", "The hcp Co that was compared keeps the crystal's symmetry. In our tests in HSE06, a state of its d orbitals with lower symmetry lay up to 0.11 eV per atom below that, though still above fcc Co."], "structure": {"cell": {"a": 5.684}, "sites": [["Co", "8c", 0.25, 0.25, 0.25], ["Mn", "4a", 0, 0, 0], ["Ge", "4b", 0.5, 0.5, 0.5]], "relaxed_in": "r²SCANh", "starting_structure": "a calculated one from the Materials Project", "before_relaxation": {"space_group": "Fm-3m", "cell": {"a": 5.686}, "sites": [["Co", "8c", 0.25, 0.25, 0.25], ["Mn", "4a", 0, 0, 0], ["Ge", "4b", 0.5, 0.5, 0.5]]}}, "values": {"volume_Å3_per_atom": 11.48, "density_g_per_cm3": 8.88, "formation_energy_eV_per_atom": -0.199, "band_gap_eV": 0.0, "magnetic_order": "ferromagnetic", "net_spin_moment_μB_per_formula_unit": 5.12, "largest_atomic_spin_moment_μB": 3.38}, "notes_on_the_results": {"notes": ["Relaxed Co₂MnGe: space group Fm-3m, 4 atoms in the primitive cell, 11.48 Å³ per atom, 8.88 g/cm³", "Neighbours: Co has 4 Ge at 2.46 Å, 4 Mn at 2.46 Å and 6 Co at 2.84 Å. Mn has 8 Co at 2.46 Å and 6 Ge at 2.84 Å. Ge has 8 Co at 2.46 Å and 6 Mn at 2.84 Å.", "Formation energy: −0.199 eV per atom, from ferromagnetic fcc Co (space group Fm-3m; r²SCANh puts this form 136 meV per atom lower than hcp Co), antiferromagnetic δ-Mn (space group Im-3m, not its usual form) and Ge (space group Fd-3m).", "Magnetism: ferromagnetic, with a net moment of 5.12 μB per formula unit (μ₀M = 1.300 T). The moments within atomic spheres, whose radii are about 0.4 of each atom's shortest bond and so grow with it, are Co 1.07, Mn 3.38, Ge −0.07 μB. r²SCAN searched the magnetic orders from eight collinear starts, and its best with opposed spins was then relaxed in r²SCANh too. In r²SCANh that lies 61 meV per Co or Mn atom above parallel spins, give or take 27 on these k-meshes. In r²SCAN itself, the best order with opposed spins lies 150 meV per Co or Mn atom above parallel spins.", "r²SCAN had relaxed the crystal to 11.49 Å³ per atom.", "Band gap (r²SCANh): none, so it is a metal."]}, "run_times": {"this_calculation": ["r²SCAN single point, 13 runs (spin-polarised): from 3 s (4 atoms, 8×8×8 k-mesh) to 42 s (8 atoms, 432 k-points, light settings) on 4 vCPUs, summing to 4.3 min.", "r²SCAN relaxation, 4 runs (spin-polarised): from 7 s (4 atoms, 9×9×9 k-mesh, 5 steps) to 23 s (8 atoms, 500 k-points, 5 steps) on 4 vCPUs, summing to 64 s.", "r²SCAN relaxation (4 atoms, 17×17×17 k-mesh, spin-polarised, 4 steps): 8 s on 16 vCPUs (AMD EPYC).", "r²SCAN single point, 3 runs (spin-polarised, light settings): from 29 s (4 atoms, 9×9×9 k-mesh) to 5.5 min (8 atoms, 432 k-points) on 4 vCPUs (Intel Xeon), summing to 7.0 min.", "r²SCANh single point, 6 runs (spin-polarised): from 36 s (4 atoms, 8×8×8 k-mesh) to 2.5 min (8 atoms, 256 k-points) on 16 vCPUs, summing to 7.2 min.", "r²SCANh relaxation, 2 runs (spin-polarised): 1.8 min (4 atoms, 8×8×8 k-mesh, 3 steps) and 9.3 min (8 atoms, 256 k-points, 5 steps) on 16 vCPUs.", "Together these used 5.7 vCPU-hours."]}}